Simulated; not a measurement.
{"formula": "Ti4CoPd3", "space_group": "P4/mmm", "property": "plasma frequency and Fermi velocity", "method": {"name": "r²SCAN", "program": "The DFT code and BoltzTraP2 26.3.1", "known_error": "In our tests on 28 metals, its plasma frequencies missed the measured ones by 13% in the median and were mostly too high, most of all in the magnets Fe and FeSn, at 1.7 and 2.6 times the measured."}, "notes": ["BoltzTraP2 interpolated the bands from 2760 irreducible k-points. The sums over the Fermi surface are at 300 K, without spin–orbit coupling. The plasma frequency is Drude's, unscreened. All electrons are taken to have one mean free path λ, which isn't calculated. Correlations that make electrons heavier are left out.", "These are the figures of the magnetic order that is given, and can change much with that order.", "The remaining notes are on the crystal's structure and ground state.", "r²SCAN puts the magnetic metals Cr, Fe and Co too low in energy beside many of their compounds, so one that has been made can seem unstable, most of all where that element is among its competing phases.", "r²SCAN can give a metal moments that are too large, or that the real one lacks, and can choose the wrong order."], "caution": "The crystal's structure or ground state is in some doubt; see the notes after the results.", "values": {"plasma_frequency_eV": 3.87, "rms_fermi_velocity_1e5_m_per_s": 3.23, "resistivity_times_mean_free_path_1e-16_ohm_m2": 11.6, "lowest_plasma_frequency_eV": 3.11, "highest_plasma_frequency_eV": 4.2, "resistivity_times_mean_free_path_along_best_axis_1e-16_ohm_m2": 9.6, "resistivity_times_mean_free_path_along_worst_axis_1e-16_ohm_m2": 19.5, "spin_polarisation_of_current_percent": 18}, "structure": {"cell": {"a": 2.874, "c": 14.455}, "sites": [["Ti", "2g", 0, 0, 0.1074], ["Ti", "2g", 0, 0, 0.3693], ["Co", "1c", 0.5, 0.5, 0], ["Pd", "1d", 0.5, 0.5, 0.5], ["Pd", "2h", 0.5, 0.5, 0.236]], "relaxed_in": "r²SCAN", "starting_structure": "a calculated one from the Alexandria database"}, "ground_state": {"method": "r²SCAN", "program": "dft", "energy_above_hull_meV_per_atom": 31, "magnetic_order": "ferrimagnetic", "kind_of_order_is_decided_in_this_method": false}, "notes_on_the_results": {"notes": ["The plasma frequency is 4.20 eV in the ab plane and 3.11 along c, with a root mean square of 3.87.", "The resistivity times λ is 9.60 × 10⁻¹⁶ Ω m² in the ab plane and 19.5 along c, with a harmonic mean of 11.6.", "The mean plasma frequency is 2.97 eV for the majority spin and 2.48 eV for the minority spin, which add in squares. In these sums the two spins have 0.50 and 0.32 states per eV and atom, with root-mean-square velocities of 3.19 and 3.29 × 10⁵ m/s. With one relaxation time, the current's spin polarisation is 18%, in favour of the majority spin.", "The remaining notes are on the crystal's structure and ground state.", "The magnetic order is undecided, since the lowest states are too close to rank with confidence.", "In its magnetic order, a distortion shifts atoms by up to 0.01 Å, which is averaged out in the structure that is given."]}, "run_times": {"this_property": ["r²SCAN single point with band energies, 14 runs (8 atoms, 784 k-points, spin-polarised): from 36 s (bands at 77 k-points) to 88 s (bands at 180 k-points) on 16 vCPUs, summing to 13 min.", "BoltzTraP2, band interpolation and Boltzmann transport, 5 runs (8 atoms, 19 bands): from 9 s (180 irreducible k-points) to 72 s (2,760 irreducible k-points) on 4 vCPUs (AMD EPYC), summing to 2.1 min.", "Together these used 3.7 vCPU-hours."]}}